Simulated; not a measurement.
{"formula": "Cd2SiO4", "space_group": "Fddd", "property": "shifts of the vibrations at Γ with pressure", "method": {"name": "harmonic modes at Γ, from force constants by perturbation theory in r²SCAN, in cells with 2% less and more volume, with the shape and atoms relaxed", "program": "The DFT code, with our own scripts for the modes and their slopes", "known_error": "In our tests on 14 insulators without moments, half of 62 measured slopes, all under 10 cm⁻¹ per GPa, were met within 0.4, and nine in ten within 1.1."}, "notes": ["A Grüneisen parameter is −d ln ν/d ln V, and a slope is that times the frequency over the bulk modulus, both at zero pressure and 0 K.", "In our tests, two codes' Grüneisen parameters differed by up to 0.15 for lines above 170 cm⁻¹, and mostly by up to 0.4 for those from 90 to 150, and none under 90 was compared. For a line near 90 cm⁻¹ that pressure softens fast, they were −5.9 and −4.4.", "Polar modes are taken at their transverse frequencies.", "The remaining notes are on the crystal's structure and ground state.", "The gap of an oxide of Zn, Cd, In or tetravalent Sn in r²SCAN is often half the real one."], "values": {"highest_mode_slope_cm-1_per_GPa": 5.7, "highest_mode_gruneisen_parameter": 0.75, "least_gruneisen_parameter_of_modes_from_50_cm-1": -0.7, "modes": [{"frequency_cm-1": 72, "symmetry": "B3g", "allowed_in": "Raman", "gruneisen_parameter": 0.4, "slope_cm-1_per_GPa": 0.2, "kinetic_energy_and_motion": "Cd 93%"}, {"frequency_cm-1": 79, "symmetry": "B2g", "allowed_in": "Raman", "gruneisen_parameter": -0.7, "slope_cm-1_per_GPa": -0.5, "kinetic_energy_and_motion": "Cd 89%"}, {"frequency_cm-1": 85, "symmetry": "B3u", "allowed_in": "infrared", "gruneisen_parameter": 3.5, "slope_cm-1_per_GPa": 2.4, "kinetic_energy_and_motion": "Cd 78%, O 19%"}, {"frequency_cm-1": 106, "symmetry": "Ag", "allowed_in": "Raman", "gruneisen_parameter": 2.1, "slope_cm-1_per_GPa": 1.8, "kinetic_energy_and_motion": "Cd 100%"}, {"frequency_cm-1": 110, "symmetry": "B1g", "allowed_in": "Raman", "gruneisen_parameter": -0.5, "slope_cm-1_per_GPa": -0.4, "kinetic_energy_and_motion": "Cd 85%"}, {"frequency_cm-1": 114, "symmetry": "Au", "allowed_in": "neither Raman nor infrared", "gruneisen_parameter": 2.1, "slope_cm-1_per_GPa": 1.9, "kinetic_energy_and_motion": "Cd 100%"}, {"frequency_cm-1": 130, "symmetry": "B3g", "allowed_in": "Raman", "gruneisen_parameter": 1.0, "slope_cm-1_per_GPa": 1.1, "kinetic_energy_and_motion": "Cd 88%"}, {"frequency_cm-1": 133, "symmetry": "B1u", "allowed_in": "infrared", "gruneisen_parameter": 1.9, "slope_cm-1_per_GPa": 2.1, "kinetic_energy_and_motion": "Cd 95%"}, {"frequency_cm-1": 154, "symmetry": "B1g", "allowed_in": "Raman", "gruneisen_parameter": 1.1, "slope_cm-1_per_GPa": 1.3, "kinetic_energy_and_motion": "O 94%; turns SiO₄ groups"}, {"frequency_cm-1": 161, "symmetry": "B2g", "allowed_in": "Raman", "gruneisen_parameter": 2.6, "slope_cm-1_per_GPa": 3.5, "kinetic_energy_and_motion": "O 100%; turns SiO₄ groups"}, {"frequency_cm-1": 163, "symmetry": "B1g", "allowed_in": "Raman", "gruneisen_parameter": 2.0, "slope_cm-1_per_GPa": 2.6, "kinetic_energy_and_motion": "Cd 86%"}, {"frequency_cm-1": 173, "symmetry": "B2u", "allowed_in": "infrared", "gruneisen_parameter": 1.66, "slope_cm-1_per_GPa": 2.3, "kinetic_energy_and_motion": "O 57%, Cd 27%, Si 15%; shifts SiO₄ groups"}, {"frequency_cm-1": 178, "symmetry": "B3u", "allowed_in": "infrared", "gruneisen_parameter": 4.1, "slope_cm-1_per_GPa": 5.9, "kinetic_energy_and_motion": "O 57%, Cd 30%; shifts SiO₄ groups"}, {"frequency_cm-1": 221, "symmetry": "B1u", "allowed_in": "infrared", "gruneisen_parameter": 1.29, "slope_cm-1_per_GPa": 2.3, "kinetic_energy_and_motion": "O 88%; turns SiO₄ groups"}, {"frequency_cm-1": 232, "symmetry": "B3g", "allowed_in": "Raman", "gruneisen_parameter": 2.87, "slope_cm-1_per_GPa": 5.4, "kinetic_energy_and_motion": "O 64%, Si 30%; shifts SiO₄ groups"}, {"frequency_cm-1": 242, "symmetry": "B2g", "allowed_in": "Raman", "gruneisen_parameter": 1.55, "slope_cm-1_per_GPa": 3.0, "kinetic_energy_and_motion": "O 64%, Si 25%; shifts SiO₄ groups"}, {"frequency_cm-1": 280, "symmetry": "B3u", "allowed_in": "infrared", "gruneisen_parameter": 1.27, "slope_cm-1_per_GPa": 2.9, "kinetic_energy_and_motion": "O 82%, Cd 17%; turns SiO₄ groups"}, {"frequency_cm-1": 292, "symmetry": "B2u", "allowed_in": "infrared", "gruneisen_parameter": 1.91, "slope_cm-1_per_GPa": 4.5, "kinetic_energy_and_motion": "O 96%; turns SiO₄ groups"}, {"frequency_cm-1": 319, "symmetry": "B1u", "allowed_in": "infrared", "gruneisen_parameter": 1.03, "slope_cm-1_per_GPa": 2.7, "kinetic_energy_and_motion": "O 49%, Si 26%, Cd 25%; stretches Cd–O"}, {"frequency_cm-1": 319, "symmetry": "Ag", "allowed_in": "Raman", "gruneisen_parameter": 0.74, "slope_cm-1_per_GPa": 1.9, "kinetic_energy_and_motion": "O 100%; bends SiO₄ groups"}, {"frequency_cm-1": 335, "symmetry": "B1g", "allowed_in": "Raman", "gruneisen_parameter": 1.3, "slope_cm-1_per_GPa": 3.5, "kinetic_energy_and_motion": "O 46%, Si 31%, Cd 23%; shifts SiO₄ groups"}, {"frequency_cm-1": 346, "symmetry": "B3g", "allowed_in": "Raman", "gruneisen_parameter": 1.34, "slope_cm-1_per_GPa": 3.8, "kinetic_energy_and_motion": "O 87%; turns SiO₄ groups"}, {"frequency_cm-1": 378, "symmetry": "Au", "allowed_in": "neither Raman nor infrared", "gruneisen_parameter": 0.83, "slope_cm-1_per_GPa": 2.6, "kinetic_energy_and_motion": "O 100%; bends SiO₄ groups"}, {"frequency_cm-1": 399, "symmetry": "Ag", "allowed_in": "Raman", "gruneisen_parameter": 1.02, "slope_cm-1_per_GPa": 3.3, "kinetic_energy_and_motion": "O 100%; bends SiO₄ groups"}, {"frequency_cm-1": 462, "symmetry": "B3u", "allowed_in": "infrared", "gruneisen_parameter": 0.28, "slope_cm-1_per_GPa": 1.0, "kinetic_energy_and_motion": "O 66%, Si 30%; bends SiO₄ groups"}, {"frequency_cm-1": 473, "symmetry": "B1u", "allowed_in": "infrared", "gruneisen_parameter": 0.68, "slope_cm-1_per_GPa": 2.6, "kinetic_energy_and_motion": "O 82%, Si 16%; bends SiO₄ groups"}, {"frequency_cm-1": 485, "symmetry": "B3g", "allowed_in": "Raman", "gruneisen_parameter": 0.28, "slope_cm-1_per_GPa": 1.1, "kinetic_energy_and_motion": "O 72%, Si 26%; bends SiO₄ groups"}, {"frequency_cm-1": 500, "symmetry": "Au", "allowed_in": "neither Raman nor infrared", "gruneisen_parameter": 0.92, "slope_cm-1_per_GPa": 3.7, "kinetic_energy_and_motion": "O 100%; bends SiO₄ groups"}, {"frequency_cm-1": 512, "symmetry": "B1g", "allowed_in": "Raman", "gruneisen_parameter": 0.72, "slope_cm-1_per_GPa": 3.0, "kinetic_energy_and_motion": "O 85%; bends SiO₄ groups"}, {"frequency_cm-1": 524, "symmetry": "B2u", "allowed_in": "infrared", "gruneisen_parameter": 0.39, "slope_cm-1_per_GPa": 1.7, "kinetic_energy_and_motion": "O 71%, Si 29%; bends SiO₄ groups"}, {"frequency_cm-1": 559, "symmetry": "B2g", "allowed_in": "Raman", "gruneisen_parameter": 0.44, "slope_cm-1_per_GPa": 2.0, "kinetic_energy_and_motion": "O 73%, Si 26%; bends SiO₄ groups"}, {"frequency_cm-1": 830, "symmetry": "Au", "allowed_in": "neither Raman nor infrared", "gruneisen_parameter": 0.65, "slope_cm-1_per_GPa": 4.4, "kinetic_energy_and_motion": "O 100%; stretches Si–O symmetrically"}, {"frequency_cm-1": 849, "symmetry": "Ag", "allowed_in": "Raman", "gruneisen_parameter": 0.7, "slope_cm-1_per_GPa": 4.8, "kinetic_energy_and_motion": "O 100%; stretches Si–O symmetrically"}, {"frequency_cm-1": 853, "symmetry": "B1u", "allowed_in": "infrared", "gruneisen_parameter": 0.81, "slope_cm-1_per_GPa": 5.6, "kinetic_energy_and_motion": "O 58%, Si 42%; stretches Si–O antisymmetrically"}, {"frequency_cm-1": 871, "symmetry": "B3u", "allowed_in": "infrared", "gruneisen_parameter": 0.72, "slope_cm-1_per_GPa": 5.1, "kinetic_energy_and_motion": "O 56%, Si 44%; stretches Si–O antisymmetrically"}, {"frequency_cm-1": 873, "symmetry": "B3g", "allowed_in": "Raman", "gruneisen_parameter": 0.77, "slope_cm-1_per_GPa": 5.5, "kinetic_energy_and_motion": "O 61%, Si 39%; stretches Si–O antisymmetrically"}, {"frequency_cm-1": 892, "symmetry": "B2u", "allowed_in": "infrared", "gruneisen_parameter": 0.76, "slope_cm-1_per_GPa": 5.5, "kinetic_energy_and_motion": "O 55%, Si 45%; stretches Si–O antisymmetrically"}, {"frequency_cm-1": 900, "symmetry": "B1g", "allowed_in": "Raman", "gruneisen_parameter": 0.8, "slope_cm-1_per_GPa": 5.9, "kinetic_energy_and_motion": "O 60%, Si 40%; stretches Si–O antisymmetrically"}, {"frequency_cm-1": 935, "symmetry": "B2g", "allowed_in": "Raman", "gruneisen_parameter": 0.75, "slope_cm-1_per_GPa": 5.7, "kinetic_energy_and_motion": "O 57%, Si 42%; stretches Si–O antisymmetrically"}], "bulk_modulus_GPa": 123, "percent_change_of_axes_for_1_percent_of_volume": {"a": 0.37, "b": 0.53, "c": 0.09}}, "measured": ["Measured: bulk modulus 119.5 GPa (by diffraction, on a single crystal).", "Measured: bulk modulus 119.2 GPa (single crystal, 298 K, single-crystal X-ray diffraction in a diamond-anvil cell to 9.51 GPa)."], "structure": {"origin_choice": 2, "cell": {"a": 6.013, "b": 9.815, "c": 11.871}, "sites": [["Cd", "16f", 0.125, 0.4407, 0.125], ["Si", "8a", 0.125, 0.125, 0.125], ["O", "32h", 0.0306, 0.2709, 0.4488]], "relaxed_in": "r²SCAN", "starting_structure": "a calculated one from the Materials Project"}, "ground_state": {"method": "r²SCAN", "program": "dft", "energy_above_hull_meV_per_atom": 0, "magnetic_order": "none"}, "notes_on_the_results": {"notes": ["A separate calculation of its harmonic spectrum, by frozen waves, found no imaginary mode at its own wavevectors."]}, "run_times": {"this_property": ["r²SCAN relaxation in a fixed cell, 6 runs (14 atoms, 245 k-points): from 7 s to 10 s (both of those: 1 step) on 16 vCPUs, summing to 54 s.", "r²SCAN DFPT Γ-point phonons with their ground state, 3 runs (14 atoms, 96 k-points): 27 to 57 s each on 16 vCPUs (Intel Xeon), summing to 1.9 min.", "Together these used 45 vCPU-minutes."]}}